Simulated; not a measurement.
{"formula": "K2B12H12", "space_group": "Fm-3", "property": "large polarons", "method": {"name": "r²SCAN, by Fröhlich's model and Feynman's solution of it, from the band masses, the Born charges and the vibrations at Γ", "program": "dft", "known_error": "In our tests on six simple semiconductors and halides, the electrons' coupling lay within 20% of the value that follows from measurements in five (listed by Devreese, arXiv:cond-mat/0004497) and was half of it in CuCl (whose measured phonon we took from memory), and holes, edges of d or f bands and compounds of Pb, Bi or Po weren't tested."}, "notes": ["Masses are in electron masses, at the polar phonons' energy from each band edge, and α is the Fröhlich coupling. The model leaves out short-range forces, which can trap a carrier whatever its α.", "Here k is in the reciprocal vectors of the cell that is given.", "The remaining notes are on the crystal's structure and ground state.", "The gap in r²SCAN is typically 20 to 30% too narrow, by our tests."], "values": {"electron_frohlich_coupling": 3.29, "electron_polaron_binding_meV": 69, "electron_polaron_mass_m_e": 1.2, "hole_frohlich_coupling": null, "hole_polaron_binding_meV": null, "hole_polaron_mass_m_e": null, "mean_longitudinal_polar_phonon_meV": 20}, "structure": {"cell": {"a": 10.551}, "sites": [["K", "8c", 0.25, 0.25, 0.25], ["B", "48h", 0, 0.0837, 0.1363], ["H", "48h", 0, 0.1414, 0.2339]], "relaxed_in": "r²SCAN", "starting_structure": "a measured one from the Crystallography Open Database"}, "ground_state": {"method": "r²SCAN", "program": "dft", "energy_above_hull_meV_per_atom": 0, "magnetic_order": "none"}, "notes_on_the_results": {"notes": ["ε∞ is 2.56 and ε₀ is 4.36, and 1/ε∞ − 1/ε₀, as a mean over directions, is 0.161. The longitudinal polar modes that screen most lie at about 17 meV.", "Electrons, at Γ: the conductivity mass is 0.57, and α uses ⟨√m⟩² = 0.56. Summed over the polar modes, α is 3.29, and with a mean phonon of 20 meV the length √(ħ/2mω) is 18.4 Å. The polaron is bound by 68.9 meV, and its mass is 1.2.", "Holes, at a point near k = (1, 0.33, 0): the conductivity mass is 7.4, and α uses ⟨√m⟩² = 5.5. Summed over the polar modes, α is 10.26, and with a mean phonon of 20 meV the length √(ħ/2mω) is 5.9 Å. The polaron is bound by 281 meV, and its mass is 1100. With the band's anisotropy, the coupling adds to the polaron's mass, to first order, as α = 11.48 would in a round band. By direction and band, the masses run from about 3.7 to 31 or more, so one mass stands for them only roughly. The polaron's binding and mass are unsure, since so strongly coupled a carrier may well trap itself and hop, which a large polaron's model doesn't describe. None of these numbers for the holes counts as a value, since in some directions their band turns back short of the energy at which its mass is fitted, so that the fitted masses jump from one direction to the next.", "Each band within 0.12 eV of an edge is calculated out to 0.4 Å⁻¹ from it, and interpolated smoothly between the calculated directions. The conductivity mass is from the carriers' mean squared speed in those bands, by Boltzmann's weights. Their kT is set to two fifths of the phonons' energy, so that a parabolic band's current would be carried at that energy.", "For the coupling and the range of masses, a band is taken as a parabola in each direction, which understates α and the polaron's mass where it flattens further out. Where it doesn't reach the phonons' energy, the parabola is fitted where it comes nearest to that, and is rough. In the coupling, a split-off band counts by its Boltzmann factor at 300 K, or is left out if it's over 0.04 eV away and flat in some direction. A polaron's mass is the conductivity mass times the factor that Feynman's whole solution gives for the ellipsoid that best fits its band."]}, "run_times": {"this_property": ["r²SCAN DFPT Γ-point phonons, permittivity and Born charges with their ground state (26 atoms, 3×3×3 k-mesh, further k-points of its own for the field's response): 16 s on 16 vCPUs (AMD EPYC).", "r²SCAN single point with band energies, 2 runs (26 atoms, 3×3×3 k-mesh): 6 s (bands at 56 k-points) and 6 s (bands at 99 k-points) on 16 vCPUs (AMD EPYC).", "r²SCAN single point with band energies (26 atoms, 3×3×3 k-mesh, bands at 1 k-point): 5 s on 4 vCPUs (AMD EPYC).", "Together these used 7.8 vCPU-minutes."]}}